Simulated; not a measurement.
{"formula": "Co2Ge3S3", "space_group": "R-3", "property": "point defect", "of": {"defect": "As on S's site", "site": ["S", "18f", 0.0538, 0.4529, 0.1002]}, "method": {"name": "HSE06 supercell at one k-point, with the atoms held where r²SCAN left them after a search in PBEsol, and corrected for its size", "program": "VASP 6.6.1, with our DFT code for the band gap and the permittivities, and pydefect 0.10.1 for the correction", "known_error": "Only two deep acceptors' levels were checked, which were 0.06 and 0.13 eV deeper than measured."}, "notes": ["This method can miss carriers that trap themselves on low-spin Co in its oxides, so it may miss one on Co here, and a shallow level may in truth be deep.", "Only the nearest neighbours are listed, so longer bonds may be left out.", "HSE06 may make the gap of a non-magnetic compound of Co far too wide, as it does pyrite's by over 1 eV, so levels may lie nearer one edge or both than is given."], "caution": "Some of these results are doubtful; see the notes after them.", "values": {"host_band_gap_eV": 1.19, "stable_charges": null, "transition_levels": [{"charges": "0/-1", "above_valence_band_eV": null, "below_conduction_band_eV": null}]}, "structure": {"cell": {"a": 11.304, "c": 13.877}, "sites": [["Co", "6c", 0, 0, 0.2447], ["Co", "18f", 0.0004, 0.4981, 0.7563], ["Ge", "18f", 0.0109, 0.8376, 0.3396], ["Ge", "18f", 0.0602, 0.4557, 0.6057], ["S", "18f", 0.0189, 0.8381, 0.8345], ["S", "18f", 0.0538, 0.4529, 0.1002]], "relaxed_in": "r²SCAN", "starting_structure": "a calculated one from the Materials Project"}, "ground_state": {"method": "r²SCAN", "program": "our DFT code", "energy_above_hull_meV_per_atom": 0, "magnetic_order": "none"}, "notes_on_the_results": {"notes": ["Charges from +1 to −1 were calculated, in a supercell of 64 atoms whose images lie 11.3 Å apart. There, at one mean-value k-point, away from Γ, VASP relaxed nine defect structures with PBEsol, and then, with r²SCAN, the best at each charge that the defect held. A relaxation stops, often at its first step in the second functional, once it is predicted to gain under 4 meV more in the first or 8 meV in the second, and that gain is counted. One that runs out of steps may have up to 50 meV left. The size correction (after Kumagai and Oba) uses a static permittivity of 22. Of two sites it is on the one that is lowest at a charge of −1, by 0.00 eV in PBEsol. Its other charges were started only there, and on another site its levels may differ.", "VASP then ran HSE06 on two of the defect's structures and on the perfect cell, with the atoms held. Those are the states that were stable in r²SCAN or might become so, and the hybrid hasn't tested any other charge. The valence-band top is the perfect cell's highest level, moved by r²SCAN's step from its k-point to the true top, and the gap of 1.2 eV is HSE06's by our DFT code.", "In a hybrid, at least one of this crystal's defects came out stable throughout the gap with its spin spread over many atoms. So the host's own atoms probably take moments in any cell that has spin, which then lies far too low beside those that were run without it. No charge or level here is settled.", "As the Fermi level rises through the gap, the defect's charge seems to go from 0 to −1. (0/−1) came out shallow: no deeper state of its hole was found, and a hydrogen-like model with a calculated band mass of 0.29 free-electron masses binds it by under 0.01 eV. No positive state was found to be stable in the gap.", "Counting from the valence-band top, the study from r²SCAN's energies, in the same gap, has (0/−1) shallow, under 0.01 eV from the valence-band top by a hydrogen-like model.", "At a charge of −1, it has 2 Co at 2.32 Å and 2 Ge at 2.42 to 2.54 Å, where S had 2 Co at 2.23 to 2.26 Å and 2 Ge at 2.38 to 2.56 Å.", "In HSE06 some of the charge is in a band at a charge of 0, so that state is left out.", "These further numbers aren't settled. A state at a charge of 0 isn't counted, since some of the charge is in a band. If it is counted, then by HSE06's own states, at 0 and −1, (0/−1) lies 0.21 eV inside the valence band. The energy of so spread a hole depends on the cell. At its one k-point, the perfect crystal's highest filled level lies 0.59 eV below the valence-band top, and the hole gains up to 0.13 eV by exchange with itself.", "The remaining notes are on the crystal's structure and ground state.", "At its size, the gap in r²SCAN is typically 20 to 40% too narrow, by our tests, and can be under half the real one."]}, "run_times": {"this_property": ["Our DFT code, r²SCAN single point (32 atoms, 3×3×3 k-mesh): 19 s on 4 vCPUs (Intel Xeon 6975P-C).", "Our DFT code, HSE06 single point with band energies (32 atoms, 32 k-points, bands at 1 k-point): 2.2 min on 32 vCPUs (AMD EPYC).", "Our DFT code, HSE06 single point (32 atoms, 32 k-points): 4.6 min on 16 vCPUs (AMD EPYC).", "Our DFT code, r²SCAN single point with band energies (32 atoms, 54 k-points, bands at 4 k-points): 10 s on 16 vCPUs (AMD EPYC).", "Our DFT code, r²SCAN DFPT Γ-point phonons, permittivity and Born charges with their ground state (32 atoms, 54 k-points, further k-points of its own for the field's response): 10 s on one H100 GPU.", "pydefect, finite-size charge corrections, 9 runs: 2 s each on 4 vCPUs, summing to 18 s.", "Its runs, timed or not, include those on the perfect crystal, and the semilocal search for the defect's structures."]}}